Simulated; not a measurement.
{"formula": "PtAu2Sn4", "space_group": "C2/m", "property": "Mössbauer parameters", "of": {"nucleus": "197Au"}, "method": {"name": "r²SCAN", "program": "dft", "known_error": "Those of linear gold(I) were 11 to 38% too small, and those of square-planar gold(III) up to 1.9 mm/s off, most of all where the measured one is near zero."}, "notes": ["Spin–orbit coupling is left out, which can move the gradients at and beside Pt, Au and Sn. In our tests it moved some heavy elements' by next to nothing, and Bi's in Bi₂Se₃ by over half.", "The line was fitted to shifts from −1.47 to +2.45 mm/s, so one outside that range may be further off."], "values": {"sites": {"Au": {"isomer_shift_mm_per_s": null, "quadrupole_splitting_mm_per_s": -1.22, "Vzz_1e21_V_per_m2": -11.3, "asymmetry": 0.31, "Vzz_axis": "towards a neighbouring Pt"}}}, "structure": {"cell": {"a": 12.905, "b": 4.222, "c": 6.872, "beta": 120.25}, "sites": [["Pt", "2a", 0, 0, 0], ["Au", "4i", 0.2625, 0, 0.2793], ["Sn", "4i", 0.1034, 0, 0.4567], ["Sn", "4i", 0.3764, 0, 0.0316]], "relaxed_in": "r²SCAN", "starting_structure": "a calculated one from the Alexandria database"}, "ground_state": {"method": "r²SCAN", "program": "dft", "energy_above_hull_meV_per_atom": 7, "magnetic_order": "none"}, "notes_on_the_results": {"notes": ["The parameters are for atoms at rest. Velocities are for the γ ray of 77.3 keV. The splitting has the sign of eQVzz, for the ground level's tabulated quadrupole moment Q of +547 mb (Stone, IAEA, INDC(NDS)-0833, 2021).", "At Au the isomer shift comes out as +3.50 mm/s.", "By Löwdin's projections in the DFT code, Au's d orbitals hold 9.59 electrons, and dxy + dx²−y² − (dxz + dyz)/2 − dz² is 0.00, with z along the axis of Vzz. These counts move charge from anions to cations, so they compare only between sites with like neighbours, and to about 0.03 electron. A positive imbalance makes Vzz more positive, but uneven p orbitals, which aren't counted, often outweigh it.", "The isomer shift is against a source in Pt, from the density at the nucleus by a straight line that is fitted to the measured shifts of 12 sites. It misses those by nearly a fifth of their range, so the shift isn't given as a value."]}, "run_times": {"this_property": ["r²SCAN single point with electric field gradients (7 atoms, 2,560 k-points): 62 s on 16 vCPUs (Intel Xeon).", "r²SCAN single point with electric field gradients on a coarser k-mesh as a check (7 atoms, 1,250 k-points): 68 s on 4 vCPUs (Intel Xeon).", "r²SCAN single point (7 atoms, 560 k-points): 15 s on 16 vCPUs (AMD EPYC).", "Together these used 25 vCPU-minutes."]}}